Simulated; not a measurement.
{"formula": "LiSn", "space_group": "I4_1/amd", "property": "phonon-limited electrical resistivity", "method": {"name": "Harmonic phonons and their coupling to the electrons by linear response in r²SCAN, without spin–orbit coupling, and then the Boltzmann equation, whose result our own script scales to the converged plasma energy", "program": "dft", "known_error": "In our tests it gave 0.35 to 1.6 times the measured resistivities of 37 compounds, and typically 0.85 times."}, "notes": ["The mesh of phonons stands for a supercell 13 Å wide. The electrons' smearing of 0.4 eV, with which the phonons were calculated, can hide a weak charge-density wave. For the sums over the Fermi surface, the phonons and their coupling were interpolated onto a much denser mesh.", "The resistivity that is given without an axis is the inverse of the conductivity's mean over directions, the mean free path is a mean too, and the plasma energy a root mean square.", "In our tests on 20 superconductors, λ in r²SCAN was typically 1.5 times the value inferred from experiment."], "caution": "Some of these results are doubtful; see the notes after them.", "structure": {"origin_choice": 2, "cell": {"a": 4.436, "c": 25.726}, "sites": [["Li", "4a", 0, 0.75, 0.125], ["Li", "8e", 0, 0.25, 0.0374], ["Sn", "4b", 0, 0.25, 0.375], ["Sn", "8e", 0, 0.25, 0.204]], "relaxed_in": "r²SCAN", "starting_structure": "a calculated one from the Materials Project"}, "values": {"resistivity_300K_microohm_cm": 21, "resistivity_by_axis_300K_microohm_cm": {"a": 22, "c": 20}, "resistivity_rise_300K_percent_per_K": 0.35, "resistivity_77K_microohm_cm": 4.0, "resistivity_of_8nm_wire_along_best_of_three_axes_300K_microohm_cm": 45, "current_weighted_mean_free_path_300K_nm": 10, "drude_lifetime_300K_fs": 9.7, "electronic_thermal_conductivity_by_wiedemann_franz_300K_W_per_m_K": 34, "plasma_energy_eV": 4.9, "plasma_energy_by_axis_eV": {"a": 4.8, "c": 4.9}, "root_mean_square_fermi_speed_1e6_m_per_s": 0.91, "states_of_both_spins_at_fermi_level_per_eV_per_atom": 0.23, "electron_phonon_coupling_lambda": 0.45, "transport_electron_phonon_coupling": 0.44, "phonon_energy_below_which_half_of_the_transport_coupling_lies_meV": 9.6, "phonon_energy_below_which_half_of_the_resistivity_at_77K_lies_meV": 8.8}, "measured": ["Measured on LiSn (P2/m): resistivity 30.1 μΩ cm (323 K, electrical conductivity)."], "ground_state": {"method": "r²SCAN", "program": "dft", "energy_above_hull_meV_per_atom": 0, "magnetic_order": "none"}, "notes_on_the_results": {"notes": ["In μΩ cm, the resistivity is 1207 times the transport coupling, λ_tr, over the square of the plasma energy in eV, times 0.97 for how fully 300 K excites the phonons, and times 0.98 for the rest: the current favours the states that scatter least, and the bands change within kT of the Fermi level. The rise with temperature and the value at 77 K are by Ziman's formula, which at 77 K lay 10 to 80% above the full Boltzmann equation in our tests.", "The wire is a square one along a, the best of three directions at right angles, whose walls scatter every electron diffusely. Wires in other directions may differ: in our two tests on cubic metals, they gave up to 7% more in NiAl, and about twice as much in ReO₃.", "The mean free path isn't scaled to the converged plasma energy, and its convergence with the mesh for the Fermi surface wasn't checked. With an eighth of the points on the mesh for the Fermi surface, the resistivity comes out 2% lower, and changes by up to 2% along single directions, and the wire's differs by 1%. The full mesh's density of states is within 3% of the converged one. The phonons' own mesh wasn't refined. The phonons were calculated directly at none of the wavevectors that would double the primitive cell, so an instability there could be missed."]}, "run_times": {"this_property": ["r²SCAN single point, 2 runs (12 atoms): 8 s (49 k-points) and 24 s (400 k-points) on 4 vCPUs (Intel Xeon).", "r²SCAN relaxation (12 atoms, 144 k-points, 5 steps): 6 s on 16 vCPUs (Intel Xeon).", "r²SCAN DFPT electron–phonon coupling with its ground state, Boltzmann resistivity and Eliashberg equations (12 atoms, 243 k-points, 9-point q-mesh, 1,944-point fine k- and q-mesh): 17 min on 60 vCPUs (Intel Xeon).", "Together these used 17 vCPU-hours."]}}